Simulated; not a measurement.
{"formula": "Rh2ZnGa", "space_group": "P4/mmm", "property": "Bader charges", "method": {"name": "r²SCAN, with Bader's analysis of the density", "program": "our DFT code", "known_error": "In our tests on over 100 crystals, our DFT code's and VASP's mean charges of an element differed by 0.01 e in the median, and by about 0.3 e at most, in perchlorates, where our DFT code's match a calculation with all the electrons."}, "notes": ["A Bader charge is not an oxidation state: in a salt it's usually smaller, and in an alloy it also counts how the atoms share the space.", "Our own script averages the atoms' charges, and gives any maximum of the density on a bond between two like atoms of a non-metal or metalloid to those atoms.", "Electrons between the atoms, as in an electride, count as an atom's unless the density has a maximum there."], "structure": {"cell": {"a": 2.988, "c": 5.984}, "sites": [["Rh", "2g", 0, 0, 0.2552], ["Zn", "1c", 0.5, 0.5, 0], ["Ga", "1d", 0.5, 0.5, 0.5]], "relaxed_in": "r²SCAN", "starting_structure": "a calculated one from the Open Quantum Materials Database"}, "values": {"mean_charges_e": {"Rh": -0.58, "Zn": 0.47, "Ga": 0.69}, "mean_basin_volumes_Å3": {"Rh": 16.2, "Zn": 10.6, "Ga": 10.5}}, "ground_state": {"method": "r²SCAN", "program": "our DFT code", "energy_above_hull_meV_per_atom": 13, "magnetic_order": "none"}, "notes_on_the_results": {"notes": ["The remaining notes are on the crystal's structure and ground state.", "The crystal lies 13 meV per atom above another structure of this formula, one from the Materials Project in space group Fm-3m."]}, "run_times": {"this_property": ["Our DFT code, r²SCAN single point with Bader charges (4 atoms, 3,872 k-points): 20 s on 4 vCPUs (AMD EPYC)."]}}